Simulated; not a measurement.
{"formula": "CoNi2", "space_group": "C2/m", "property": "magnetocrystalline anisotropy and orbital moments", "method": {"name": "r²SCAN with spin–orbit coupling, in the projected form, by second variation, summed by tetrahedra, without the spins' canting", "program": "dft", "known_error": "On 20 ferromagnetic metals in our tests, given their measured structures and orders, it had the measured easy direction for 16 and the anisotropy constant within a factor of two for 10, but another order can reverse its sign. r²SCAN has no unique form for spins that can tilt. On 60 random magnets with small cells, in the DFT code but with smearing, older PAW data and coarser k-meshes, the spin–orbit part in its multicollinear form, which we trust less, differed from the projected form's by a median of 21%, and had the other sign for 6."}, "notes": ["The anisotropy field is 2K/M, the magnetic hardness is √(K/μ₀M²), and the bound on the energy product is for a coercivity as large as that field.", "The anisotropy is for 0 K, and includes the dipolar energy. We haven't tested the orbital moments against measurements.", "An element's sites are numbered as they come in the structure.", "The remaining notes are on the crystal's structure and ground state.", "r²SCAN puts the magnetic metals Cr, Fe and Co too low in energy beside many of their compounds, so one that has been made can seem unstable, most of all where that element is among its competing phases.", "r²SCAN can give a metal moments that are too large, or that the real one lacks, and can choose the wrong order."], "structure": {"cell": {"a": 7.703, "b": 3.503, "c": 4.915, "beta": 107.06}, "sites": [["Co", "4i", 0.1688, 0, 0.0823], ["Ni", "4i", 0.1682, 0, 0.583], ["Ni", "4i", 0.499, 0, 0.2483]], "relaxed_in": "r²SCAN", "starting_structure": "a calculated one from the Alexandria database"}, "values": {"anisotropy_constant_MJ_per_m3": 0.49, "anisotropy_energy_meV_per_magnetic_atom": 0.033, "easy_axis": "[0.35 0 1]", "hard_axis": "[2 0 −1]", "direction_is_clear_of_the_k_point_error": true, "anisotropy_field_T": 1.0, "magnetic_hardness_parameter": 0.66, "bound_on_the_energy_product_kJ_per_m3": 281, "spin_magnetisation_T": 1.19, "orbital_moments_μB": {"spins along [0.35 0 1]": {"Co": 0.079, "Ni1": 0.051, "Ni2": 0.049}, "spins along b": {"Co": 0.077, "Ni1": 0.048, "Ni2": 0.048}}}, "ground_state": {"method": "r²SCAN", "program": "dft", "energy_above_hull_meV_per_atom": 15, "magnetic_order": "ferromagnetic"}, "notes_on_the_results": {"notes": ["Spin–orbit coupling is added to the collinear state by second variation. In r²SCAN the spin moments within atomic spheres are Co 1.98, Ni1 0.77, Ni2 0.76 μB. The magnetic atoms are taken to be those of Co, Ni1 and Ni2.", "The easiest direction is [0.35 0 1]. Spins along b cost 0.0325 meV per magnetic atom more, and along [2 0 −1], the hardest, 0.0534. The barrier between the first two is K = 0.49 MJ/m³, to within about 0.04 from the k-points and how they are summed.", "In meV per magnetic atom, the energy along b less that along [0.35 0 1] is made of +0.0342 from spin–orbit coupling in second variation with smearing, +0.0012 from removing the smearing and −0.0029 from the dipolar fields between the atoms (without a sample's shape). Half the change in each element's spin–orbit energy is Co +0.0270, Ni +0.0070. That splits what two elements cause together equally between them, and would add up to the first part if second order were exact.", "Orbital moments are means over a site's atoms, projected on orthogonalised (Löwdin) atomic orbitals, in second variation, and positive where parallel to the atom's spin.", "The dipolar part is summed over the spin density of the run without spin–orbit coupling. It leaves out each atom's field on itself, taking an atom to be all the points that lie nearest to it.", "In its projected form, r²SCAN sees the spin density only along the direction that is being tested, so a tilt of the spins away from that direction has no exchange field. Symmetry lets the spins cant when they lie along some of these directions. The projected form leaves out the energy of that canting, which can exceed the whole anisotropy, and reverse its sign.", "The finest k-mesh has 4,608 points. The directions' energies are summed on it by tetrahedra, which have no smearing but converge more slowly with the k-mesh. The density, the spin and orbital moments and the elements' shares have a Gaussian smearing of 0.1 eV. The PAW data and the cutoff, of 561 eV, are the defaults of the DFT code.", "The remaining notes are on the crystal's structure and ground state.", "Another structure of this formula, one from Alexandria in space group Immm, lies 9 meV per atom below the crystal."]}, "run_times": {"this_property": ["r²SCAN single point (6 atoms, 576 k-points, spin-polarised): 35 s on 4 vCPUs (Intel Xeon).", "NumPy and SciPy, dipolar sum over the spin density: 3 s on 4 vCPUs (Intel Xeon).", "r²SCAN single point with force-theorem magnetic anisotropy, continued from the converged state (6 atoms, 576 k-points, 4,608-point k-mesh for the non-self-consistent bands, spin-polarised): 8.5 min on 4 vCPUs (Intel Xeon).", "Together these used 36 vCPU-minutes."]}}